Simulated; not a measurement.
{"formula": "Sr3Sc(BO3)3", "space_group": "R-3", "property": "vacancy", "of": {"defect": "O vacancy", "site": ["O", "18f", 0.0338, 0.8788, 0.1394], "charge": 0}, "method": {"name": "r²SCAN supercell, relaxed in a fixed cell", "program": "dft", "known_error": "In 25 pure metals the vacancy's energy was 0.3 eV from the measured one on average and up to 1.1 eV off, and O's in twelve oxides 0.8 eV and up to 1.9; no alloy or metallic compound was checked, and of magnetic compounds only two oxides, whose O vacancies were 0.3 and 0.9 eV too high."}, "notes": ["It is in a supercell of 128 atoms that repeats every 12.1 Å.", "In the compound the chemical potential of O is at most its element's, and wherever it is lower, the vacancy costs less by as much.", "Only the neutral defect was calculated, though in a crystal with a gap a charged one may cost less.", "An element's sites are numbered in the order in which the structure lists them.", "The remaining notes are on the crystal's structure and ground state.", "The gap in r²SCAN is typically 20 to 30% too narrow, by our tests."], "structure": {"cell": {"a": 12.119, "c": 9.193}, "sites": [["Sr", "18f", 0.0404, 0.4709, 0.3088], ["Sc", "3a", 0, 0, 0], ["Sc", "3b", 0, 0, 0.5], ["B", "18f", 0.0569, 0.1931, 0.2333], ["O", "18f", 0.006, 0.2646, 0.1857], ["O", "18f", 0.0338, 0.8788, 0.1394], ["O", "18f", 0.0526, 0.1645, 0.3799]], "relaxed_in": "r²SCAN", "starting_structure": "a measured one from the Crystallography Open Database"}, "values": {"formation_energy_with_its_atom_put_in_its_element_eV": 6.62, "the_same_with_no_atom_moved_eV": 6.74, "element_as": "O₂ molecules", "change_of_net_moment_muB": 0.0}, "ground_state": {"method": "r²SCAN", "program": "dft", "energy_above_hull_meV_per_atom": 0, "magnetic_order": "none"}, "notes_on_the_results": {"notes": ["Of the sites that DFT relaxed, the cheapest is O2.", "Relaxing moves the nearest atom, B, by 0.16 Å inwards.", "The crystal's gap in r²SCAN is 5.30 eV, and the vacancy leaves 2.0 electrons in it, about 2.3 eV above the valence band. Its empty levels lie down to about 0.2 eV under the conduction band.", "A learned potential (PET-OMat) gave DFT its first guesses, and found no other low minimum by pushing the atoms around this vacancy. Also relaxed: O3, 0.06 eV higher (its largest move is B's 0.25 Å and its highest filled level lies about 2.2 eV above the valence band); O1, 0.08 eV higher (its largest move is B's 0.14 Å and its highest filled level lies about 2.4 eV above the valence band)."]}, "run_times": {"this_property": ["The learned potential PET-OMat, relaxations of a supercell with a vacancy (127 atoms, 3 defect positions): 2.1 min on 16 vCPUs (AMD EPYC).", "r²SCAN relaxation in a fixed cell, 4 runs (4 k-points): from 28 s (128 atoms, 5 steps) to 63 s (127 atoms, 8 steps) on 16 vCPUs (AMD EPYC), summing to 3.3 min.", "r²SCAN single point, 13 runs: from 7 s (32 atoms, 4×4×4 k-mesh) to 90 s (127 atoms, 16 k-points) on 16 vCPUs, summing to 10 min.", "r²SCAN single point (32 atoms, 16 k-points): 10 s on 4 vCPUs (AMD EPYC).", "Together these used 4.2 vCPU-hours.", "Its runs, timed or not, include those on the perfect crystal, but not any shared ones behind its element's energy."]}}